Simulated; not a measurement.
{"title": "Selective deposition: a molecule's loss from a full layer of EtOH [ethanol] on Cu₂O(100) with 5.6 bridging OH per nm² (a model of copper's native oxide), by H₂O [water]", "notation": "A star marks what is bound to the surface. Where an atom or a bond is called the face's, it may be the layer's.", "scope": "Only a few sorts of loss were searched, and “the by-product” is whatever leaves the layer. No other isomer of what leaves was searched.", "series": [{"series": "Selective deposition: a molecule's loss from a layer of EtOH [ethanol] on each surface, by H₂O [water]", "what_changes": "the surface"}, {"series": "Selective deposition: a molecule's loss from a layer of each inhibitor on Cu₂O(100) with 5.6 bridging OH per nm² (a model of copper's native oxide), by H₂O [water]", "what_changes": "the inhibitor"}, {"series": "Selective deposition: a molecule's loss from a layer of EtOH [ethanol] on Cu₂O(100) with 5.6 bridging OH per nm² (a model of copper's native oxide), by each co-reactant", "what_changes": "the co-reactant"}], "method": {"slab": "The slab was cut from the bulk crystal, with 4 planes of Cu, and an H on each outer O of both sides, so that every Cu is Cu(I) with two bonds. The whole slab was relaxed, and its lower half then held. Three anneals of 1.5 ps from 550 K in r²SCAN+rVV10 found no lower form. It carries a layer of C₂H₅O from EtOH, held by O–Cu bonds, in place of some of the face's OH (EtOH + OH* → C₂H₅O* + H₂O), with 8 in the cell, or 5.6 per nm². Learned potentials proposed that packing, and it's full by our own criterion. For each sort of loss up to three molecules were tried, from the half that the potential finds better held (or the nearest pairs, for a disulfide), and the easiest is given. A weaker one may go sooner, and the last ones later. For this record DFT relaxed all but the 56 held atoms of the slab's 168 (Cu₆₄C₁₆H₄₈O₄₀), in a periodic cell of 11.96 by 11.96 Å at 90° (1.43 nm²) that is 27.5 Å high.", "dft": "Plane-wave PAW DFT in our DFT code, with a cutoff of 540 eV (around which the plane waves fade out), the Γ point alone, Gaussian smearing of 0.01 eV and a dipole correction. Each gas is one molecule in a box, at the same cutoff. Structures were converged on r²SCAN+rVV10's own forces, to 0.03 eV/Å unless a doubt says otherwise, by our optimiser, in which a learned potential only chooses the next point. Each energy is then a single point with a search for lower electronic states, magnetic ones included. The values in HSE06-D3(BJ), optB88-vdW and rev-vdW-DF2 are such single points on r²SCAN+rVV10's structures, and not those methods' own minima or saddles. VASP 6.6.1 repeated r²SCAN+rVV10's single points, with its own PAW datasets and a cutoff of 600 eV. ωB97M-V was run only where r²SCAN+rVV10 gives the slab a gap of over 1.2 eV in all the states concerned.", "search_for_poses": "The bound state is the lowest unreacted one that the searches for reactions met, so only places near the reacting sites were tried.", "search_for_reactions": "The sorts of reaction were chosen by rule, from the molecule's groups and the face's sites. Each was searched with the potential PET-MAD (PET-MAD-S 1.6, learned from r²SCAN without spin), with D3(BJ) added, from many docked starts at a few sites of each kind, by climbing from half-made bonds and by driving them. DFT followed the likeliest paths of the likeliest sorts, going by their tops and by how firmly their products are held. A product is its own path's, and a lower one may lie at another site. A saddle has a negative curvature in DFT, and was followed down on both sides. No barrier was searched for between the gas, the bound state and a path's own start. A lower path, or another reaction altogether, may exist.", "warnings": "The optimiser's points go through the program's interface for dynamics, which can warn of a trajectory's energy whenever the search jumps to an unrelated structure. A real change of electronic state at a given structure shows against its single point, and is then listed as a doubt.", "states": "All of these are r²SCAN+rVV10's, unless a key names another method. An atom's number is its place in the cell, and a bonded neighbour is any atom within about 1.3 times the sum of the covalent radii, which at a saddle can be a mere contact. Energies count from the surface before the step, with any arriving gas far away. An imaginary wavenumber is from DFT's curvature along a direction that the optimiser's model gave, so its size is a lower limit. A slab's gap and edges are those of the whole thin slab at its k-points, surface states and underside included, so they aren't the material's own. Where a molecule has no bound empty level, its LUMO is a state of its box. The dipole is the whole cell's, and is positive where its positive end is on top. Lists of vibrations hold the other atoms still, and so can give a smaller imaginary one. Positions are those of the molecule and the atoms that hold it, with the vacuum along +z."}, "known_errors": ["This method's transition states missed our check against measurements: r²SCAN+rVV10 put 18 of 19, mostly of small molecules on silicon and metals, lower against the gas than experiments do, and was off by 0.38 eV on average (76% of their mean size, or 3.7 decades in a rate at 250 °C), and rev-vdW-DF2 by 0.30 eV (59%). A second check judged r²SCAN+rVV10's mean errors by pass marks that we fixed beforehand. Its measurements are mostly of small molecules, and its desorptions mostly of weakly bound ones, near 200 K. The 55 free-energy barriers to desorption from metals were 22% off, mostly too high, which passes, but is no better than guessing one value for all (rev-vdW-DF2 was 30% off, mostly too low, and misses). Without Au and Ag r²SCAN+rVV10's error is 32%, which would miss. The 31 on bare oxides and graphite were 18% off, which passes (rev-vdW-DF2 was 29% off, and misses). The 20 prefactors of desorption were 1.5 decades off, mostly too high, which only just passes, but is no better than guessing one value for all. The 16 free-energy barriers to a first reaction on metals were 26% off, mostly too low, which misses (rev-vdW-DF2 was 26% off, mostly too low, and misses). The 14 free-energy barriers to a layer's decomposition on metals were 51% off, mostly too high, which misses, and is no better than guessing one value for all (rev-vdW-DF2 was 50% off, and misses). The worst was four times too high, in a perfect layer that left its fragments no free site, and 3 more layers gave no value. The 10 chances that a precursor reacts at a collision were 4.2 decades off, too high in 8, which misses, and is no better than guessing one value for all (rev-vdW-DF2 was 4.0 decades off, too high in 8, and misses). About half of those references are our estimates from the dose that saturates a face, whereas the calculation is for its best site. The 12 chances that H₂ or CH₄ reacts at a collision with a metal were 1.6 decades off, too high in 12, which passes (rev-vdW-DF2 was 1.0 decades off, too high in 10, and passes). The 43 full layers' densities were 27% off, which misses. On metals the outcome was right for 42 of 43 molecules that react on heating, and 18 of 27 that leave whole, which misses. Another 5 of its slowest cases hadn't ended. No rate was checked for a precursor of Mo, Ru or Hf, on a native oxide, or for any precursor on a layer.", "Outside the rates, energies are electronic ones, extrapolated to no smearing, with no zero-point, thermal or entropy terms and no spin–orbit coupling. They hold for this slab and coverage, and the slab's size wasn't varied for this case.", "The layer is one small, perfect patch, and its neighbours' rearranging adds noise to every energy. A molecule beside a gap, a step or an earlier loss may go much sooner. One that has made further bonds to the face or to its neighbours, which this layer leaves out, may go much later.", "These are calculated steps on ideal slabs, and no forecast of whether or where a film grows, even where the methods agree. A rule that we built on such steps called 22 of 50 published cases of selective deposition rightly (44%), where always saying “no selectivity” gets 25."], "doubts": ["A real native oxide is disordered, can have Cu(II) at its top, and has the metal beneath it. This slab has none of those, and no Cu that lacks a bond."], "binding": {"value": {"quantity": "adsorption energy, which is negative where it binds. With its sign turned it's the barrier to desorption, if none lies in the way of adsorption", "eV": {"r²SCAN+rVV10": -0.21, "HSE06-D3(BJ)": -0.1, "optB88-vdW": -0.14, "rev-vdW-DF2": -0.09, "r²SCAN+rVV10 in VASP": -0.22}, "agreement": "The slab's 4 methods with dispersion agree on the sign, and span 0.12 eV, or 57% of r²SCAN+rVV10's value."}, "held_by": "1 hydrogen bond between its H and the face's O", "shortest_distances_Å": {"its H to the face's O": 1.86}, "states": {"the surface alone": {"bonded_neighbours_Å": {"O115": "C114 1.43, Cu89 1.85, Cu81 1.85", "H135": "C130 1.10"}, "bader_charges_e": {"O115": -1.13, "H135": -0.01}, "gap_eV": {"r²SCAN+rVV10": 1.15, "HSE06-D3(BJ)": 2.39}, "band_edges_from_the_vacuum_eV": {"r²SCAN+rVV10": {"highest_filled": -3.66, "lowest_empty": -2.51}, "HSE06-D3(BJ)": {"highest_filled": -4.45, "lowest_empty": -2.06}}, "dipole_e_Å": 0.41}, "the free molecule": {"bonded_neighbours_Å": {"O169": "H170 0.96, H171 0.96", "H170": "O169 0.96"}, "bader_charges_e": {"O169": -1.13, "H170": 0.57}, "homo_lumo_gap_eV": {"r²SCAN+rVV10": 7.22, "HSE06-D3(BJ)": 7.97}}, "the bound molecule": {"bonded_neighbours_Å": {"O115": "C114 1.44, Cu89 1.86, Cu81 1.87", "H135": "C130 1.09", "O169": "H171 0.96, H170 0.98", "H170": "O169 0.98"}, "bader_charges_e": {"O115": -1.14, "H135": 0.04, "O169": -1.19, "H170": 0.6, "sum over the atoms from the gas": -0.02}, "gap_eV": {"r²SCAN+rVV10": 1.15, "HSE06-D3(BJ)": 2.39}, "dipole_e_Å": 0.22}}, "vibrations": {"method": "r²SCAN+rVV10, harmonic, with imaginary wavenumbers written as negative", "moving_atoms": "H2O2", "zero_point_energy_less_the_reactants_eV": 0.08, "wavenumbers_per_cm": [3850, 3503, 1646, 744, 651, 569, 445, 433, 212, 161, 125, 88]}, "positions_Å": "Cu81 2.95 7.34 13.89; Cu89 2.98 4.58 13.90; C114 3.95 6.02 16.15; O115 2.91 5.96 15.15; C130 0.92 2.92 16.14; H135 0.76 3.82 16.74; O169 0.99 6.08 17.20; H170 1.50 6.05 16.37; H171 0.43 6.85 17.11"}, "reactions": [{"sort": "the group's replacement by the co-reactant", "equation": "C₂H₅O* + H₂O → EtOH + OH*", "reacting_bonds": {"where_the_path's_search_began": "at a Cu atom bonded to two O, for the third molecule that was tried", "bonds_to_form": ["H170–O115", "O169–Cu81"], "bonds_to_break": ["O169–H170"], "bonds_free_to_break_or_stay": ["O115–Cu81", "O115–Cu89"]}, "outcome": "One saddle was found on the path.", "values": [{"quantity": "barrier, from the bound molecule to the highest saddle", "eV": {"r²SCAN+rVV10": 0.74, "HSE06-D3(BJ)": 0.81, "optB88-vdW": 0.84, "rev-vdW-DF2": 0.82, "r²SCAN+rVV10 in VASP": 0.74}, "agreement": "The slab's 4 methods with dispersion span 0.10 eV, or 14% of r²SCAN+rVV10's value."}, {"quantity": "energy of the highest saddle, from the reactants apart", "eV": {"r²SCAN+rVV10": 0.54, "HSE06-D3(BJ)": 0.7, "optB88-vdW": 0.7, "rev-vdW-DF2": 0.73, "r²SCAN+rVV10 in VASP": 0.52}, "agreement": "The slab's 4 methods with dispersion agree on the sign, and span 0.19 eV, or 35% of r²SCAN+rVV10's value."}, {"quantity": "energy of the path's last minimum, from the reactants apart. It lies near or above the products apart, and no barrier between the two is known", "eV": {"r²SCAN+rVV10": 0.26, "HSE06-D3(BJ)": 0.35, "optB88-vdW": 0.35, "rev-vdW-DF2": 0.38, "r²SCAN+rVV10 in VASP": 0.25}, "agreement": "The slab's 4 methods with dispersion agree on the sign, and span 0.12 eV, or 46% of r²SCAN+rVV10's value."}, {"quantity": "reaction energy with the by-product in the gas, from the reactants apart", "eV": {"r²SCAN+rVV10": 0.21, "HSE06-D3(BJ)": 0.18, "optB88-vdW": 0.26, "rev-vdW-DF2": 0.16, "r²SCAN+rVV10 in VASP": 0.22}, "agreement": "The slab's 4 methods with dispersion agree on the sign, and span 0.10 eV, or 48% of r²SCAN+rVV10's value."}], "states": [{"state": "the path's start", "is": "a minimum", "energy_eV": -0.21, "lengths_Å": {"H170–O115": 1.86, "O169–Cu81": 4.05, "O169–H170": 0.98, "O115–Cu81": 1.87, "O115–Cu89": 1.86}, "bonded_neighbours_Å": {"Cu81": "O74 1.84, O115 1.87, Cu89 2.75, Cu65 2.82", "Cu89": "O76 1.84, O115 1.86, Cu81 2.75", "O115": "C114 1.44, Cu89 1.86, Cu81 1.87", "O169": "H171 0.96, H170 0.98", "H170": "O169 0.98"}, "bader_charges_e": {"Cu81": 0.59, "Cu89": 0.59, "O115": -1.14, "O169": -1.19, "H170": 0.6, "sum over the atoms from the gas": -0.02}, "gap_eV": {"r²SCAN+rVV10": 1.15, "HSE06-D3(BJ)": 2.39}, "dipole_e_Å": 0.22}, {"state": "the saddle", "is": "a saddle", "energy_eV": 0.54, "lengths_Å": {"H170–O115": 1.45, "O169–Cu81": 2.14, "O169–H170": 1.04, "O115–Cu81": 2.23, "O115–Cu89": 1.84}, "angles_deg": {"O169–H170–O115": 152, "Cu81–O115–H170": 66, "Cu89–O115–H170": 105, "H170–O169–Cu81": 75, "O115–Cu81–O169": 67}, "imaginary_wavenumber_per_cm": 106, "bonded_neighbours_Å": {"Cu81": "O74 1.87, O169 2.14, O115 2.23, Cu94 2.67, Cu65 2.72", "Cu89": "O76 1.83, O115 1.84, Cu84 2.68, Cu68 2.72, Cu57 2.80", "O115": "C114 1.42, Cu89 1.84, Cu81 2.23", "O169": "H171 0.96, H170 1.04, Cu81 2.14", "H170": "O169 1.04"}, "bader_charges_e": {"Cu81": 0.64, "Cu89": 0.6, "O115": -1.19, "O169": -1.22, "H170": 0.64}, "gap_eV": {"r²SCAN+rVV10": 1.13, "HSE06-D3(BJ)": 2.36}, "dipole_e_Å": 0.54}, {"state": "the path's end", "is": "a minimum", "energy_eV": 0.26, "lengths_Å": {"H170–O115": 1.09, "O169–Cu81": 1.85, "O169–H170": 1.32, "O115–Cu81": 3.17, "O115–Cu89": 1.86}, "bonded_neighbours_Å": {"Cu81": "O74 1.82, O169 1.85, Cu94 2.64, Cu62 2.76, Cu91 2.82", "Cu89": "O76 1.82, O115 1.86, Cu84 2.64, Cu68 2.73", "O115": "H170 1.09, C114 1.43, Cu89 1.86", "O169": "H171 0.96, Cu81 1.85", "H170": "O115 1.09"}, "bader_charges_e": {"Cu81": 0.6, "Cu89": 0.62, "O115": -1.2, "O169": -1.19, "H170": 0.65}, "gap_eV": {"r²SCAN+rVV10": 1.14, "HSE06-D3(BJ)": 2.37}, "dipole_e_Å": 0.55, "other_bonds_since_the_reactants": "Cu81–Cu89 parted"}, {"state": "the surface after the step", "is": "a minimum", "lengths_Å": {"O169–Cu81": 1.85}, "bonded_neighbours_Å": {"Cu81": "O74 1.84, O169 1.85, Cu89 2.82", "Cu89": "O76 1.84, O169 1.86, Cu81 2.82", "O169": "H171 0.97, Cu81 1.85, Cu89 1.86"}, "bader_charges_e": {"Cu81": 0.6, "Cu89": 0.59, "O169": -1.16}, "gap_eV": {"r²SCAN+rVV10": 1.15, "HSE06-D3(BJ)": 2.39}, "band_edges_from_the_vacuum_eV": {"r²SCAN+rVV10": {"highest_filled": -3.68, "lowest_empty": -2.52}, "HSE06-D3(BJ)": {"highest_filled": -4.47, "lowest_empty": -2.08}}, "dipole_e_Å": 0.39, "other_bonds_since_the_reactants": "Cu89–O169 formed"}, {"state": "the leaving gas", "is": "a molecule of C₂H₆O", "lengths_Å": {"H170–O115": 0.96}, "bonded_neighbours_Å": {"O115": "H170 0.96, C114 1.43", "H170": "O115 0.96"}, "bader_charges_e": {"O115": -1.11, "H170": 0.56}, "homo_lumo_gap_eV": {"r²SCAN+rVV10": 6.36, "HSE06-D3(BJ)": 6.98}}], "vibrations_at_its_top": {"method": "r²SCAN+rVV10, harmonic, with imaginary wavenumbers written as negative", "moving_atoms": "C2H7CuO2", "zero_point_energy_less_the_reactants_eV": 0.06, "wavenumbers_per_cm": [3801, 3089, 3075, 3003, 2999, 2930, 2458, 1638, 1493, 1475, 1469, 1387, 1369, 1301, 1172, 1107, 1056, 966, 890, 802, 597, 517, 509, 434, 368, 304, 281, 204, 167, 139, 133, 113, 92, 70, 63, -112]}, "positions_Å": {"the saddle": "Cu57 4.48 5.97 11.83; Cu65 1.48 6.02 11.91; Cu68 4.50 2.93 11.85; O74 2.99 8.85 12.99; O76 2.99 2.89 12.90; Cu81 2.48 7.40 14.05; Cu84 6.10 4.38 13.77; Cu89 3.42 4.38 13.88; Cu94 -0.17 7.72 13.91; C113 4.21 4.69 17.17; C114 4.51 5.78 16.16; O115 3.60 5.76 15.07; H116 4.29 3.72 16.69; H117 3.20 4.80 17.57; H118 4.91 4.73 18.00; H119 4.45 6.78 16.62; H120 5.54 5.68 15.78; O169 1.37 6.49 15.63; H170 2.27 5.98 15.61; H171 1.40 7.07 16.40", "the surface after the step": "O74 2.98 8.98 12.93; O76 2.99 3.01 12.92; Cu81 3.03 7.40 13.87; Cu89 3.04 4.59 13.86; O169 3.04 5.99 15.07; H171 3.87 6.00 15.56"}}], "rates": {"about": "Rates are by transition-state theory, from each named method's energies on r²SCAN+rVV10's structures, with a value for each temperature. The spread is the range of the methods' logarithms. rev-vdW-DF2 and optB88-vdW are close kin, so their agreement shows little. Gases are ideal, with their translation, rigid rotation, symmetry number and spin. Calculated vibrations are r²SCAN+rVV10's harmonic ones, of the whole molecule and of the surface's light atoms that it engages. A small imaginary one counts as real, and any under 50 cm⁻¹ is raised to that. Every site is taken to cover 0.2 nm², to match the calculated one, to ignore its neighbours and to trap each molecule that strikes it while it's empty. Desorption follows from that by detailed balance. “At once” marks a constant over kT/h, about 10¹³ s⁻¹, where this theory fails and no spread is given. A reaction's rate is how fast an unreacted site is converted for good, if that were its only reaction. A layer's group that leaves as a molecule counts as lost only once it's in the gas. The rate includes the wait for a molecule, so it can't exceed the collisions, and methods that all reach that limit may still differ on the barrier. Tunnelling, other conformers and a weakly bound molecule's free gliding are left out, so the spread isn't the whole error. These are single steps on an ideal face, and not rates of growth.", "celsius": [150, 250, 350, 450], "gas_pressure_Pa": 10, "log10_collisions_with_a_site_per_second": [4.8, 4.7, 4.7, 4.7], "the_whole_molecule": {"vibrations": "calculated", "entropy_of_adsorption_J_per_mol_K_at_250_C_and_1_bar": -130, "desorption": {"log10_rate_constant_per_second": {"r²SCAN+rVV10": ["at once", "at once", "at once", "at once"], "rev-vdW-DF2": ["at once", "at once", "at once", "at once"], "optB88-vdW": ["at once", "at once", "at once", "at once"], "HSE06-D3(BJ)": ["at once", "at once", "at once", "at once"]}}, "log10_share_of_sites_taken_if_it_did_not_react": {"r²SCAN+rVV10": [-9.4, -9.6, -9.8, -9.9], "rev-vdW-DF2": [-10.8, -10.8, -10.8, -10.8], "optB88-vdW": [-10.2, -10.3, -10.4, -10.4], "HSE06-D3(BJ)": [-10.6, -10.7, -10.7, -10.7], "spread": [1.4, 1.2, 1.0, 0.9]}}, "reactions": [{"equation": "C₂H₅O* + H₂O → EtOH + OH*", "vibrations": "calculated", "over_its_transition_state_from_the_bound_molecule": {"log10_prefactor_per_second_at_250_C": 11.9, "arrhenius_activation_energy_eV_at_250_C": {"r²SCAN+rVV10": 0.7, "rev-vdW-DF2": 0.78, "optB88-vdW": 0.8, "HSE06-D3(BJ)": 0.76}, "log10_rate_constant_per_second": {"r²SCAN+rVV10": [3.6, 5.2, 6.3, 7.0], "rev-vdW-DF2": [2.7, 4.4, 5.6, 6.5], "optB88-vdW": [2.4, 4.2, 5.5, 6.3], "HSE06-D3(BJ)": [2.8, 4.6, 5.8, 6.6], "spread": [1.2, 1.0, 0.8, 0.7]}}, "log10_reverse_rate_constant_per_second": {"r²SCAN+rVV10": [9.6, 10.2, 10.7, 11.0], "rev-vdW-DF2": [8.7, 9.6, 10.1, 10.5], "optB88-vdW": [8.8, 9.6, 10.1, 10.5], "HSE06-D3(BJ)": [8.7, 9.5, 10.1, 10.5], "spread": [0.9, 0.7, 0.6, 0.5]}, "log10_chance_that_a_colliding_molecule_reacts_before_it_leaves": {"r²SCAN+rVV10": [-10.5, -9.2, -8.3, -7.6], "rev-vdW-DF2": [-12.9, -11.1, -9.9, -8.9], "optB88-vdW": [-12.5, -10.8, -9.6, -8.7], "HSE06-D3(BJ)": [-12.5, -10.8, -9.6, -8.7], "spread": [2.4, 1.9, 1.6, 1.3]}, "log10_rate_per_site_per_second": {"r²SCAN+rVV10": [-5.8, -4.5, -3.6, -2.9], "rev-vdW-DF2": [-8.1, -6.4, -5.2, -4.3], "optB88-vdW": [-7.7, -6.1, -4.9, -4.1], "HSE06-D3(BJ)": [-7.8, -6.1, -4.9, -4.1], "spread": [2.3, 1.9, 1.6, 1.4]}}]}, "run_times": ["r²SCAN+rVV10 relaxation in our DFT code, with the learned potential PET-MAD choosing the steps, 6 runs (162 to 171 atoms): 53 to 339 s each on 16 vCPUs (AMD EPYC, Intel Xeon).", "r²SCAN+rVV10 single point in our DFT code, with a search for lower electronic states, 9 runs (162 to 171 atoms): 159 to 574 s each on 16 vCPUs (AMD EPYC, Intel Xeon).", "r²SCAN+rVV10 relaxation of a molecule in our DFT code, with the learned potential PET-MAD choosing the steps, 2 runs (3 to 9 atoms): 14 to 71 s each on 8 vCPUs (AMD EPYC, Intel Xeon).", "r²SCAN+rVV10 single point of a molecule in our DFT code, with a search for lower electronic states, 2 runs (3 to 9 atoms): 15 to 67 s each on 8 vCPUs (AMD EPYC, Intel Xeon).", "search for the step's paths with the learned potential PET-MAD and D3(BJ) (171 atoms): 3,609 s on 32 vCPUs (AMD EPYC).", "r²SCAN+rVV10 search for saddles and their ends in our DFT code, with the learned potential PET-MAD choosing the steps (171 atoms): 10,651 s on 16 vCPUs (AMD EPYC).", "anneals by molecular dynamics, and relaxations with a learned potential, and not DFT (162 atoms): 75 s on one shared H100.", "rev-vdW-DF2 single point of a molecule in our DFT code, with a search for lower electronic states, 2 runs (3 to 9 atoms): 9 to 40 s each on 8 vCPUs (AMD EPYC, Intel Xeon).", "optB88-vdW single point of a molecule in our DFT code, with a search for lower electronic states, 2 runs (3 to 9 atoms): 16 to 46 s each on 8 vCPUs (AMD EPYC, Intel Xeon).", "HSE06-D3(BJ) single point of a molecule in our DFT code, with a search for lower electronic states, 2 runs (3 to 9 atoms): 10 to 42 s each on 8 vCPUs (AMD EPYC, Intel Xeon).", "rev-vdW-DF2 single point in our DFT code, with a search for lower electronic states (168 atoms): 256 s on 16 vCPUs (Intel Xeon).", "optB88-vdW single point in our DFT code, with a search for lower electronic states (168 atoms): 94 s on 16 vCPUs (AMD EPYC).", "HSE06-D3(BJ) single point in our DFT code, with a search for lower electronic states (168 atoms): 666 s on 16 vCPUs (AMD EPYC).", "rev-vdW-DF2 single points on 4 structures in our DFT code, with a search for lower electronic states (171 atoms): 374 s on 16 vCPUs (AMD EPYC).", "optB88-vdW single points on 4 structures in our DFT code, with a search for lower electronic states (171 atoms): 721 s on 16 vCPUs (Intel Xeon).", "HSE06-D3(BJ) single points on 4 structures in our DFT code, with a search for lower electronic states (171 atoms): 2,886 s on 16 vCPUs (AMD EPYC).", "r²SCAN+rVV10 force constants by finite differences in our DFT code, 7 runs (162 to 171 atoms): 131 to 1,504 s each on 16 vCPUs (AMD EPYC).", "r²SCAN+rVV10 force constants by finite differences in our DFT code, 2 runs (3 to 9 atoms): 57 to 449 s each on 8 vCPUs (AMD EPYC, Intel Xeon)."]}